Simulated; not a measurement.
{"material": "Y₃Si₅ on diamond(111)", "family": "contacts to diamond", "design": {"semiconductor": "diamond", "face": "(111)", "contact": "Y3Si5", "termination": null}, "name": "Y₃Si₅ on diamond(111)", "semiconductor": "diamond", "semiconductor_face": "(111)", "contact": "Y3Si5", "contact_structure": "AlB₂ type with ordered vacancies", "contact_space_group": "P-62m", "spin": "none, so any magnetic order is left out", "terminating_element": null, "segregated_element": null, "method": "Periodic cells of alternating semiconductor and contact, each with two interfaces and its own orientation of the contact, which takes the strain. The learned potential PET-MAD chose each cell's endings and arrangement. Our DFT code then relaxed all but the semiconductor's middle in r²SCAN (PAW, 480 eV). A barrier joins r²SCAN's Fermi level to the bulk's HSE06 band edges through the electrostatic potential in that middle, with spin–orbit coupling in the valence edge. It and the interface energy are means of the cell's two interfaces. The interface energy is against the bulk semiconductor and the strained contact, whose strain energy is the learned potential's, at the chemical potentials given, and against the pure element for any added atoms. A relaxation has settled once its forces are under 0.12 eV/Å and the next step promises under 0.03 eV, or once they are under 0.35 eV/Å and two steps have gained under 0.03 eV.", "check_against_measurements": {"summary": "This method failed its comparison with measurements on such contacts. Against published hole barriers of 38 contacts on bare or terminated diamond, it was 0.62 eV off (root mean square), and 0.31 eV too high on average. The difference between two contacts or terminations was 0.66 eV off, which ties with the 0.67 eV of predicting none. Compounds and interface energies are unchecked. That comparison came before terminated faces were made to keep their order, and a rerun of most of those cases was no better. The calculated gap is 5.30 eV, against a measured 5.47 (as quoted by Baumann and Nemanich, Journal of Applied Physics 83, 2072, 1998). So these values are this method's, and aren't known to be a real contact's.", "properties": {}}, "notes": ["with one cell, the barrier is that of the arrangement found, and another search could give a different one", "every interface is clean and at 0 K; the search lets the outer 3 to 4 Å of each crystal mix, which for a reactive metal can take up most or all of the contact, as that may be only 11 Å thick", "the search is short and can miss the lowest arrangement, and the barriers have no image lowering or band bending", "the k-mesh is shifted to leave out the zone's centre, so states at a band's very edge aren't sampled; a negative barrier means that the Fermi level lies in the band, and its size is rough", "VASP supplied the band edges' small steps from the k-mesh to the true extrema, and the spin–orbit shift"], "electron_barrier_eV": 4.01, "hole_barrier_eV": 1.29, "hse06_band_gap_eV": 5.3, "interface_energy_J_per_m2": 2.78, "values_are": "means over the cells", "cells_without_a_result": 0, "barrier_standard_error_eV": 0.14, "barrier_standard_error_is": "from the 0.14 eV by which such a contact's cells usually scatter", "chemical_potentials_against_the_elements_eV": {"C": 0.0, "Y": -0.96, "Si": -0.58}, "cells": [{"contact_face": "(0001)", "contact_strains_percent": [0.3, 0.3], "area_angstrom2": 38.4, "formula": "C154Si15Y12", "electron_barrier_eV": 4.01, "hole_barrier_eV": 1.29, "interface_energy_J_per_m2": 2.78, "k_mesh": [6, 6, 1], "largest_force_eV_per_angstrom": 0.333, "relaxation_settled": true, "thickest_mixed_layer_angstrom": 0.0, "contact_atoms": 27, "contact_atoms_over_3.6_angstrom_from_the_semiconductors": 21, "structure_from_the_learned_potential": {"lattice_angstrom": [[-1.259, 6.541, 0.0], [-5.035, -4.361, 0.0], [-2.13, 0.783, 37.699]], "species": ["Si", "Si", "Si", "Si", "Si", "Y", "Y", "Y", "C", "C", "C", "C", "C", "C", "C", "C", "C", "C", "C", "C", "C", "C", "C", "C", "C", "C", "C", "C", "C", "C", "C", "C", "C", "C", "C", "C", "C", "C", "C", "C", "C", "C", "C", "C", "C", "C", "C", "C", "C", "C", "C", "C", "C", "C", "C", "C", "C", "C", "C", "C", "C", "C", "C", "C", "C", "C", "C", "C", "C", "C", "C", "C", "C", "C", "C", "C", "C", "C", "C", "C", "C", "C", "C", "C", "C", "C", "C", "C", "C", "C", "C", "C", "C", "C", "C", "C", "C", "C", "C", "C", "C", "C", "C", "C", "C", "C", "C", "C", "C", "C", "C", "C", "C", "C", "C", "C", "C", "C", "C", "C", "C", "C", "C", "C", "C", "C", "C", "C", "C", "C", "C", "C", "C", "C", "C", "C", "C", "C", "C", "C", "C", "C", "C", "C", "C", "C", "C", "C", "C", "C", "C", "C", "C", "C", "C", "C", "C", "C", "C", "C", "C", "C", "Y", "Y", "Y", "Si", "Si", "Si", "Si", "Si", "Y", "Y", "Y", "Si", "Si", "Si", "Si", "Si", "Y", "Y", "Y"], "cartesian_positions_angstrom": [[-2.548, 4.302, -14.754], [-3.837, 0.668, -14.722], [-1.465, 0.161, -14.676], [-5.441, -1.152, -14.662], [-4.563, 2.985, -14.665], [-3.291, -1.345, -12.533], [-5.849, 1.252, -12.533], [-2.297, 2.138, -12.527], [-2.514, 4.356, -10.578], [-5.013, -0.014, -10.557], [-2.515, 0.014, -10.557], [-3.792, 2.171, -10.554], [-1.234, 2.175, -10.498], [-3.782, -2.202, -10.48], [-0.006, 0.013, -10.49], [-2.513, -1.456, -10.072], [-2.513, 2.9, -10.076], [-1.251, 5.083, -10.072], [-1.254, 0.723, -10.055], [-3.773, 0.726, -10.061], [-5.029, -1.459, -10.051], [-5.036, 2.9, -10.048], [-1.247, 5.08, -8.481], [-2.503, -1.454, -8.478], [-2.51, 2.903, -8.48], [-3.77, 0.728, -8.478], [-1.257, 0.72, -8.469], [-5.026, 2.897, -8.465], [-5.025, -1.451, -8.467], [-3.766, 3.629, -7.97], [-1.25, 3.632, -7.972], [-5.03, -2.91, -7.97], [-5.028, 1.447, -7.968], [-3.764, -0.726, -7.971], [-1.247, -0.735, -7.971], [-2.51, 1.449, -7.967], [-3.767, 3.63, -6.417], [-1.254, 3.631, -6.42], [-5.027, -2.909, -6.423], [-5.03, 1.447, -6.421], [-3.765, -0.73, -6.421], [-2.513, 1.452, -6.418], [-1.25, -0.731, -6.42], [-3.767, -2.184, -5.909], [-5.026, -0.006, -5.909], [-2.508, -0.002, -5.912], [-5.027, -4.363, -5.908], [-2.51, 4.358, -5.905], [-3.771, 2.175, -5.911], [-1.252, 2.176, -5.91], [-3.772, -2.181, -4.368], [-5.033, -0.006, -4.366], [-2.513, 4.36, -4.365], [-3.774, 2.178, -4.371], [-5.032, -4.364, -4.366], [-1.255, 2.178, -4.367], [-2.514, 0.0, -4.372], [-5.031, -1.459, -3.854], [-1.254, 5.084, -3.854], [-3.773, 0.724, -3.856], [-5.03, 2.906, -3.855], [-1.256, 0.724, -3.854], [-2.515, 2.904, -3.857], [-2.514, -1.454, -3.857], [-5.036, -1.454, -2.313], [-1.259, 5.088, -2.313], [-3.777, 0.727, -2.313], [-5.036, 2.907, -2.313], [-1.259, 0.727, -2.313], [-2.518, 2.907, -2.313], [-2.518, -1.454, -2.313], [-3.777, -0.727, -1.799], [-5.036, 1.454, -1.799], [-2.518, 1.454, -1.799], [-3.777, 3.634, -1.799], [-5.036, -2.907, -1.799], [-1.259, 3.634, -1.799], [-1.259, -0.727, -1.799], [-3.777, -0.727, -0.257], [-5.036, 1.454, -0.257], [-2.518, 1.454, -0.257], [-3.777, 3.634, -0.257], [-5.036, -2.907, -0.257], [-1.259, 3.634, -0.257], [-1.259, -0.727, -0.257], [-2.518, 0.0, 0.257], [-3.777, 2.18, 0.257], [-1.259, 2.18, 0.257], [-2.518, 4.361, 0.257], [-3.777, -2.18, 0.257], [-5.036, 0.0, 0.257], [-1.259, 6.541, 0.257], [-2.518, 0.0, 1.799], [-3.777, 2.18, 1.799], [-1.259, 2.18, 1.799], [-2.518, 4.361, 1.799], [-3.777, -2.18, 1.799], [-5.036, 0.0, 1.799], [-1.259, 6.541, 1.799], [-1.259, 0.727, 2.313], [-2.518, 2.907, 2.313], [-5.036, -1.454, 2.313], [-1.259, 5.088, 2.313], [-2.518, -1.454, 2.313], [-3.777, 0.727, 2.313], [-5.036, 2.907, 2.313], [-1.264, 0.727, 3.858], [-2.519, 2.908, 3.854], [-5.034, -1.459, 3.853], [-1.261, 5.091, 3.855], [-2.518, -1.458, 3.86], [-3.775, 0.722, 3.857], [-5.035, 2.908, 3.852], [-5.035, 1.454, 4.367], [-1.258, 3.632, 4.365], [-1.262, -0.725, 4.371], [-3.778, -0.731, 4.37], [-3.777, 3.63, 4.37], [-5.036, -2.911, 4.364], [-2.52, 1.457, 4.373], [-1.257, 3.637, 5.909], [-1.261, -0.725, 5.911], [-5.034, 1.452, 5.907], [-3.777, 3.631, 5.909], [-3.776, -0.727, 5.91], [-5.032, -2.907, 5.903], [-2.521, 1.453, 5.913], [-1.258, 2.18, 6.422], [-5.032, -0.002, 6.421], [-3.774, -2.181, 6.423], [-2.519, 4.362, 6.421], [-3.78, 2.179, 6.424], [-2.52, 0.003, 6.417], [0.0, 0.002, 6.416], [-1.259, 2.18, 7.976], [-2.518, 4.363, 7.97], [-5.033, -0.002, 7.966], [-3.779, -2.179, 7.979], [-3.779, 2.176, 7.971], [-2.52, 0.007, 7.964], [-1.258, 6.541, 7.966], [-2.522, 2.901, 8.465], [-1.25, 5.091, 8.472], [-2.521, -1.441, 8.47], [-1.258, 0.731, 8.474], [-3.782, 0.724, 8.475], [-5.039, 2.901, 8.483], [-5.034, -1.452, 8.476], [-2.532, 2.915, 10.044], [-1.257, 5.086, 10.053], [-3.786, 0.73, 10.054], [-2.52, -1.452, 10.051], [-5.044, 2.901, 10.075], [-5.039, -1.452, 10.067], [-1.27, 0.724, 10.072], [-1.284, 3.632, 10.478], [-3.778, 3.652, 10.488], [-1.251, -0.751, 10.496], [-2.543, 1.468, 10.549], [-3.766, -0.716, 10.554], [-5.038, 1.431, 10.566], [-5.045, -2.906, 10.577], [-1.821, 0.146, 12.528], [-4.36, 2.781, 12.535], [-5.327, -0.754, 12.536], [-1.211, 5.57, 14.642], [-2.223, 2.54, 14.677], [-3.088, -1.584, 14.684], [-3.856, 0.73, 14.676], [-5.108, -2.918, 14.739], [-4.345, 2.833, 16.775], [-1.776, 0.106, 16.769], [-5.43, -0.757, 16.772], [-5.111, -2.905, 18.865], [-3.844, 0.723, 18.864], [-1.174, 5.589, 18.837], [-2.234, 2.516, 18.874], [-3.097, -1.573, 18.838], [-4.344, 2.891, 20.926], [-1.752, 0.014, 20.925], [-5.461, -0.709, 20.928]]}, "structure_relaxed_in_r2scan": {"lattice_angstrom": [[-1.259, 6.541, 0.0], [-5.035, -4.361, 0.0], [-2.116, 0.739, 37.638]], "species": ["Si", "Si", "Si", "Si", "Si", "Y", "Y", "Y", "C", "C", "C", "C", "C", "C", "C", "C", "C", "C", "C", "C", "C", "C", "C", "C", "C", "C", "C", "C", "C", "C", "C", "C", "C", "C", "C", "C", "C", "C", "C", "C", "C", "C", "C", "C", "C", "C", "C", "C", "C", "C", "C", "C", "C", "C", "C", "C", "C", "C", "C", "C", "C", "C", "C", "C", "C", "C", "C", "C", "C", "C", "C", "C", "C", "C", "C", "C", "C", "C", "C", "C", "C", "C", "C", "C", "C", "C", "C", "C", "C", "C", "C", "C", "C", "C", "C", "C", "C", "C", "C", "C", "C", "C", "C", "C", "C", "C", "C", "C", "C", "C", "C", "C", "C", "C", "C", "C", "C", "C", "C", "C", "C", "C", "C", "C", "C", "C", "C", "C", "C", "C", "C", "C", "C", "C", "C", "C", "C", "C", "C", "C", "C", "C", "C", "C", "C", "C", "C", "C", "C", "C", "C", "C", "C", "C", "C", "C", "C", "C", "C", "C", "C", "C", "Y", "Y", "Y", "Si", "Si", "Si", "Si", "Si", "Y", "Y", "Y", "Si", "Si", "Si", "Si", "Si", "Y", "Y", "Y"], "cartesian_positions_angstrom": [[-2.565, 4.349, -14.731], [-3.821, 0.744, -14.686], [-1.478, 0.193, -14.619], [-5.462, -1.045, -14.664], [-4.533, 3.04, -14.625], [-3.296, -1.266, -12.512], [-5.832, 1.236, -12.505], [-2.344, 2.198, -12.516], [-2.535, 4.36, -10.579], [-5.033, -0.008, -10.528], [-2.537, 0.026, -10.529], [-3.817, 2.171, -10.528], [-1.254, 2.181, -10.47], [-3.801, -2.199, -10.451], [-0.033, 0.021, -10.466], [-2.531, -1.449, -10.076], [-2.539, 2.908, -10.076], [-1.277, 5.083, -10.067], [-1.281, 0.731, -10.05], [-3.795, 0.729, -10.052], [-5.051, -1.452, -10.066], [-5.056, 2.906, -10.06], [-1.268, 5.084, -8.471], [-2.528, -1.45, -8.478], [-2.538, 2.906, -8.482], [-3.79, 0.723, -8.465], [-1.278, 0.728, -8.463], [-5.046, 2.902, -8.46], [-5.046, -1.452, -8.46], [-3.791, 3.635, -7.98], [-1.275, 3.628, -7.985], [-5.048, -2.908, -7.968], [-5.045, 1.451, -7.971], [-3.787, -0.729, -7.971], [-1.274, -0.725, -7.98], [-2.535, 1.455, -7.973], [-3.783, 3.635, -6.424], [-1.266, 3.633, -6.426], [-5.039, -2.91, -6.419], [-5.041, 1.45, -6.419], [-3.78, -0.727, -6.418], [-2.525, 1.455, -6.423], [-1.264, -0.727, -6.426], [-3.783, -2.181, -5.908], [-5.043, -0.004, -5.912], [-2.522, 0.001, -5.911], [-5.041, -4.364, -5.91], [-2.524, 4.361, -5.912], [-3.783, 2.181, -5.912], [-1.265, 2.178, -5.914], [-3.778, -2.18, -4.364], [-5.042, -0.001, -4.367], [-2.519, 4.358, -4.366], [-3.78, 2.18, -4.368], [-5.037, -4.363, -4.367], [-1.262, 2.18, -4.368], [-2.521, -0.001, -4.366], [-5.039, -1.454, -3.856], [-1.263, 5.087, -3.854], [-3.782, 0.726, -3.857], [-5.038, 2.906, -3.855], [-1.261, 0.725, -3.856], [-2.521, 2.905, -3.855], [-2.518, -1.455, -3.854], [-5.036, -1.454, -2.313], [-1.259, 5.088, -2.313], [-3.777, 0.727, -2.313], [-5.036, 2.907, -2.313], [-1.259, 0.727, -2.313], [-2.518, 2.907, -2.313], [-2.518, -1.454, -2.313], [-3.777, -0.727, -1.799], [-5.036, 1.454, -1.799], [-2.518, 1.454, -1.799], [-3.777, 3.634, -1.799], [-5.036, -2.907, -1.799], [-1.259, 3.634, -1.799], [-1.259, -0.727, -1.799], [-3.777, -0.727, -0.257], [-5.036, 1.454, -0.257], [-2.518, 1.454, -0.257], [-3.777, 3.634, -0.257], [-5.036, -2.907, -0.257], [-1.259, 3.634, -0.257], [-1.259, -0.727, -0.257], [-2.518, 0.0, 0.257], [-3.777, 2.18, 0.257], [-1.259, 2.18, 0.257], [-2.518, 4.361, 0.257], [-3.777, -2.18, 0.257], [-5.036, 0.0, 0.257], [-1.259, 6.541, 0.257], [-2.518, 0.0, 1.799], [-3.777, 2.18, 1.799], [-1.259, 2.18, 1.799], [-2.518, 4.361, 1.799], [-3.777, -2.18, 1.799], [-5.036, 0.0, 1.799], [-1.259, 6.541, 1.799], [-1.259, 0.727, 2.313], [-2.518, 2.907, 2.313], [-5.036, -1.454, 2.313], [-1.259, 5.088, 2.313], [-2.518, -1.454, 2.313], [-3.777, 0.727, 2.313], [-5.036, 2.907, 2.313], [-1.258, 0.727, 3.855], [-2.512, 2.907, 3.855], [-5.033, -1.452, 3.855], [-1.26, 5.084, 3.855], [-2.518, -1.452, 3.856], [-3.777, 0.734, 3.857], [-5.037, 2.908, 3.854], [-5.04, 1.455, 4.367], [-1.255, 3.632, 4.376], [-1.257, -0.726, 4.366], [-3.775, -0.722, 4.364], [-3.774, 3.632, 4.358], [-5.036, -2.905, 4.365], [-2.514, 1.454, 4.369], [-1.26, 3.634, 5.92], [-1.259, -0.722, 5.91], [-5.04, 1.455, 5.911], [-3.778, 3.627, 5.904], [-3.777, -0.722, 5.909], [-5.03, -2.907, 5.911], [-2.516, 1.454, 5.914], [-1.254, 2.177, 6.426], [-5.034, 0.001, 6.422], [-3.771, -2.177, 6.421], [-2.524, 4.364, 6.416], [-3.778, 2.175, 6.42], [-2.518, 0.002, 6.424], [-0.001, 0.003, 6.429], [-1.262, 2.182, 7.984], [-2.521, 4.361, 7.966], [-5.035, -0.004, 7.972], [-3.777, -2.178, 7.979], [-3.779, 2.178, 7.97], [-2.519, 0.006, 7.976], [-1.259, 6.542, 7.984], [-2.524, 2.904, 8.463], [-1.255, 5.086, 8.459], [-2.522, -1.448, 8.463], [-1.26, 0.73, 8.48], [-3.781, 0.726, 8.464], [-5.034, 2.906, 8.479], [-5.033, -1.455, 8.476], [-2.521, 2.905, 10.058], [-1.258, 5.086, 10.052], [-3.783, 0.722, 10.048], [-2.515, -1.45, 10.063], [-5.04, 2.91, 10.075], [-5.034, -1.453, 10.076], [-1.263, 0.734, 10.076], [-1.284, 3.635, 10.457], [-3.764, 3.656, 10.475], [-1.245, -0.744, 10.466], [-2.547, 1.463, 10.524], [-3.759, -0.718, 10.534], [-5.038, 1.431, 10.529], [-5.039, -2.905, 10.579], [-1.842, 0.184, 12.501], [-4.398, 2.748, 12.518], [-5.292, -0.74, 12.52], [-1.165, 5.611, 14.645], [-2.207, 2.538, 14.624], [-3.147, -1.576, 14.662], [-3.848, 0.727, 14.68], [-5.112, -2.889, 14.713], [-4.349, 2.832, 16.756], [-1.775, 0.134, 16.76], [-5.399, -0.76, 16.755], [-5.11, -2.892, 18.846], [-3.854, 0.74, 18.853], [-1.147, 5.611, 18.798], [-2.219, 2.501, 18.841], [-3.164, -1.529, 18.808], [-4.336, 2.898, 20.904], [-1.738, 0.014, 20.887], [-5.453, -0.696, 20.877]]}}], "notes_on_the_results": {"notes": ["the chemical potentials given are in the middle of the range that the two crystals allow; the search could add or remove atoms at those, as if from a reservoir, and the interface energy includes what that gained; had the two crystals been their only source, with pure elements left over, the same cells would give about 3.4 J/m², or less if those elements reacted in turn"]}, "run_times": ["structure search with the learned potential PET-MAD (181 atoms): 1,006 s on 16 vCPUs (AMD EPYC).", "r²SCAN relaxation in our DFT code (181 atoms): 390 s on 16 vCPUs (Intel Xeon).", "r²SCAN single point in our DFT code (181 atoms): 384 s on 16 vCPUs (AMD EPYC)."]}